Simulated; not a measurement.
{"formula": "Rb3Y3NpSe8", "space_group": "R-3m", "property": "electric field gradients and quadrupole couplings", "method": {"name": "r²SCAN+rVV10", "program": "dft", "known_error": "In our tests on 74 crystals, none a known magnet or with a U, 83 quadrupole couplings lay typically 10% from the measured ones, but small ones can be far off, and in four salts with nearly degenerate d orbitals Fe's Mössbauer splittings were mostly 1.6 to 3 times too large."}, "notes": ["The gradients are for atoms at rest. Vzz is the tensor's principal value of largest size. A coupling is the size of eQVzz/h, for the isotope's tabulated quadrupole moment Q (Stone, IAEA, INDC(NDS)-0833, 2021). A site's number counts its element's sites in the structure's order.", "Spin–orbit coupling is left out, which can move the gradients at and beside Np. In our tests it moved some heavy elements' by next to nothing, and Bi's in Bi₂Se₃ by over half.", "The remaining notes are on the crystal's structure and ground state.", "A partly filled 5f shell has several states in r²SCAN, and a calculation can end in one that is up to 0.1 eV per atom above the lowest, with another gap and another ranking of the magnetic orders.", "The ground state's moments on neptunium are the spins alone, without the orbital moments that spin–orbit coupling brings. The real moments on neptunium, and their order, may be quite different, or they may vanish.", "r²SCAN puts the filled 5f levels of neptunium too high and the empty ones too low, so the real gap may be much wider than r²SCAN's.", "With spin–orbit coupling a gap in r²SCAN+rVV10 is usually too narrow, so it needn't be nearer the real one than the gap without.", "r²SCAN+rVV10 can choose the wrong magnetic order, or give one to a crystal that really has none."], "caution": "The crystal's structure or ground state is in some doubt; see the notes after the results.", "values": {"sites": {"Rb": {"Vzz_1e21_V_per_m2": -4.99, "asymmetry": 0.46, "Vzz_axis": "along c", "isotope": "87Rb", "quadrupole_coupling_size_MHz": 16.1, "highest_NQR_line_MHz": 8.34}, "Y": {"Vzz_1e21_V_per_m2": 1.39, "asymmetry": 0.11}, "Np": {"Vzz_1e21_V_per_m2": null}, "Se1": {"Vzz_1e21_V_per_m2": 0.45, "asymmetry": 0.0}, "Se2": {"Vzz_1e21_V_per_m2": 0.87, "asymmetry": 0.03}}}, "structure": {"cell": {"a": 8.327, "c": 24.018}, "sites": [["Rb", "9d", 0.5, 0, 0.5], ["Y", "9e", 0.5, 0, 0], ["Np", "3a", 0, 0, 0], ["Se", "6c", 0, 0, 0.2679], ["Se", "18h", 0.1651, 0.8349, 0.0648]], "relaxed_in": "r²SCAN+rVV10", "starting_structure": "a calculated one from the Alexandria database"}, "ground_state": {"method": "r²SCAN+rVV10", "program": "dft", "energy_above_hull_meV_per_atom": 9, "magnetic_order": "antiferromagnetic"}, "notes_on_the_results": {"notes": ["In 10²¹ V/m², Vzz comes out as +11.0 (asymmetry 0.01) at Np. That isn't given as a value, since the f shell may be partly filled, and this calculation can't be relied on for which of its orbitals are filled.", "The gradients are those of the magnetic state, whose order, uneven filling of the orbitals or slight distortion can give a site a gradient or an asymmetry that the structure's symmetry forbids. Where it makes a site's atoms differ, the largest is given. Vzz runs from +0.83 to +0.87 at Se2. An NQR line leaves out the hyperfine field of that order, which would split it.", "The remaining notes are on the crystal's structure and ground state.", "The ground state's band edges weren't searched for again with spin–orbit coupling, so its gap with that may be too wide."]}, "run_times": {"this_property": ["r²SCAN+rVV10 single point with electric field gradients (30 atoms, 48 k-points, spin-polarised): 3.2 min on 16 vCPUs (Intel Xeon)."]}}